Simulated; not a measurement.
{"formula": "Ba2TiSe5", "space_group": "P2_1/c", "property": "spin–orbit splittings at the band edges", "method": {"name": "r²SCAN with spin–orbit coupling", "program": "dft", "known_error": "In our tests on 11 semiconductors with no atom heavier than tellurium, r²SCAN's split-off energies were typically 5% under the measured ones (in Carrier and Wei, arXiv:cond-mat/0403409), while its gaps are usually too narrow, and its spin splittings have had only one test against measurement (Sakano et al., arXiv:1205.3005)."}, "notes": ["The bands, and so the gap, were made self-consistent with spin–orbit coupling, with no atom moved.", "The crystal has an inversion, which with time reversal keeps every level twofold, so no band's spins are split.", "Coordinates of k are in the reciprocal axes of the conventional cell.", "The remaining notes are on the crystal's structure and ground state.", "The gap in r²SCAN+rVV10 is typically 20 to 30% too narrow, by our tests."], "values": {"r²SCAN_gap_without_the_coupling_eV": 1.71, "r²SCAN_gap_with_the_coupling_eV": 1.7, "valence_top_at": "near k = (0.46, 0, −0.33)", "conduction_bottom_at": "near k = (0, 0.33, 0)", "valence_spin_splitting_meV": 0, "valence_spin_splitting_coefficient_α_eV_Å": 0, "conduction_spin_splitting_meV": 0, "conduction_spin_splitting_coefficient_α_eV_Å": 0}, "structure": {"cell": {"a": 8.889, "b": 8.906, "c": 12.683, "beta": 113.83}, "sites": [["Ba", "4e", 0.0413, 0.1615, 0.3469], ["Ba", "4e", 0.4368, 0.1301, 0.1706], ["Ti", "4e", 0.2843, 0.7059, 0.9767], ["Se", "4e", 0.0223, 0.2211, 0.0894], ["Se", "4e", 0.173, 0.5283, 0.4138], ["Se", "4e", 0.26, 0.5016, 0.0966], ["Se", "4e", 0.277, 0.6095, 0.8013], ["Se", "4e", 0.4417, 0.2009, 0.9082]], "relaxed_in": "r²SCAN+rVV10", "starting_structure": "a guess, made by putting other elements into another crystal's structure, and relaxing or resizing it with learned potentials"}, "ground_state": {"method": "r²SCAN+rVV10", "program": "dft", "energy_above_hull_meV_per_atom": 0, "magnetic_order": "none"}, "notes_on_the_results": {"notes": ["Without the coupling, neither edge is a threefold level that lies clear of the other bands, so no split-off energy is given."]}, "run_times": {"this_property": ["r²SCAN single point (32 atoms, 12 k-points): 24 s on 4 vCPUs (AMD EPYC).", "r²SCAN single point (32 atoms, 48 k-points): 23 s on 16 vCPUs (AMD EPYC).", "r²SCAN single point with band energies, 3 runs (32 atoms, 12 k-points): from 25 s (bands at 29 k-points) to 37 s (bands at 50 k-points) on 16 vCPUs (AMD EPYC), summing to 96 s.", "r²SCAN+SOC single point with band energies (32 atoms, 12 k-points, with a search for the band edges over many further k-points): 72 s on 16 vCPUs (AMD EPYC).", "Together these used 53 vCPU-minutes."]}}